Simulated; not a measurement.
{"formula": "Na4Li5(BO3)3", "space_group": "C2/c", "property": "dielectric response", "method": {"name": "r²SCAN perturbation theory, at 0 K", "program": "dft", "known_error": "In our tests against measurements, in r²SCAN, electronic permittivities of main-group and closed-shell compounds were typically 4% too high (65 crystals), and static ones under 20 were 4% off (85, mostly measured at room temperature)."}, "notes": ["The indices and the reflectance, at normal incidence, hold well below the gap and above the vibrations, and the polarisability is by Clausius and Mossotti's relation. A single permittivity is a mean over directions, and the single index and the reflectance follow from the mean electronic permittivity. The principal indices are listed lowest first, and the birefringence is their spread.", "Tensors have x along a and y in the plane of a and b, and a Born tensor is that of the atom at its site's listed position, with a row for each direction of the field. An element's sites are numbered in the structure's order.", "The listed frequencies are harmonic, at Γ and transverse, with each degenerate set given once. Stability away from Γ wasn't calculated.", "The remaining notes are on the crystal's structure and ground state.", "The gap in r²SCAN is typically 20 to 30% too narrow, by our tests."], "values": {"static_permittivity": 8.14, "electronic_permittivity": 2.43, "ionic_permittivity": 5.71, "refractive_index": 1.56, "principal_refractive_indices": [1.55, 1.551, 1.573], "birefringence": 0.024, "reflectance_below_the_gap": 0.048, "electronic_polarisability_Å3_per_formula_unit": 16.1, "static_permittivity_tensor": [[7.52, 0, 0.6], [0, 6.52, 0], [0.6, 0, 10.4]], "electronic_permittivity_tensor": [[2.42, 0, -0.03], [0, 2.4, 0], [-0.03, 0, 2.46]], "born_charges_e": [{"site": "Na1", "mean": 1.1, "tensor": [[1.05, -0.01, -0.02], [-0.03, 1.15, -0.02], [-0.02, 0.02, 1.1]]}, {"site": "Na2", "mean": 1.03, "tensor": [[1.09, 0.05, 0.01], [0.03, 0.95, -0.08], [-0.01, -0.1, 1.06]]}, {"site": "Li1", "mean": 0.98, "tensor": [[0.89, 0, 0.11], [0, 1.11, 0], [0.13, 0, 0.93]]}, {"site": "Li2", "mean": 0.97, "tensor": [[0.95, 0.07, -0.04], [0, 0.93, 0.02], [-0.02, -0.09, 1.01]]}, {"site": "Li3", "mean": 0.97, "tensor": [[1.0, -0.06, -0.03], [-0.06, 0.95, 0], [0.03, 0.06, 0.96]]}, {"site": "B1", "mean": 1.81, "tensor": [[0.95, 0, -0.92], [0, 2.68, 0], [-0.92, 0, 1.82]]}, {"site": "B2", "mean": 1.81, "tensor": [[2.2, -0.64, -0.17], [-0.63, 1.05, -0.47], [-0.13, -0.56, 2.18]]}, {"site": "O1", "mean": -1.64, "tensor": [[-1.11, 0, 0.13], [0, -2.48, 0], [0.12, 0, -1.32]]}, {"site": "O2", "mean": -1.61, "tensor": [[-1.39, -0.14, 0.43], [-0.16, -1.64, 0.34], [0.38, 0.28, -1.8]]}, {"site": "O3", "mean": -1.65, "tensor": [[-2.01, 0.11, 0.44], [0.19, -1.31, -0.06], [0.39, 0.03, -1.62]]}, {"site": "O4", "mean": -1.6, "tensor": [[-1.33, 0.04, 0.04], [0.03, -1.31, 0.29], [0.06, 0.25, -2.16]]}, {"site": "O5", "mean": -1.6, "tensor": [[-1.92, -0.43, -0.31], [-0.38, -1.43, -0.21], [-0.34, -0.27, -1.45]]}], "infrared_active_frequencies_cm-1": [78, 92, 93, 99, 140, 140, 150, 157, 173, 174, 184, 199, 206, 208, 213, 231, 231, 237, 238, 248, 256, 266, 276, 281, 302, 303, 314, 330, 396, 396, 404, 424, 443, 447, 456, 463, 489, 500, 528, 543, 559, 562, 602, 606, 609, 623, 633, 687, 760, 766, 774, 908, 913, 957, 1208, 1217, 1254, 1283, 1293, 1307], "permittivity_that_each_adds": [1.15, 0.42, 0.06, 0.26, 0.4, 0.05, 0.36, 0.01, 0.01, 0.06, 0.19, 0.26, 0.11, 0.06, 0.05, 0.11, 0.02, 0.02, 0.05, 0.04, 0.02, 0.08, 0.13, 0.24, 0.03, 0.02, 0.03, 0.09, 0.01, 0.12, 0.04, 0.04, 0.16, 0.18, 0.0, 0.24, 0.05, 0.02, 0.02, 0.03, 0.02, 0.07, 0.0, 0.0, 0.02, 0.01, 0.0, 0.0, 0.01, 0.04, 0.02, 0.0, 0.0, 0.0, 0.09, 0.0, 0.06, 0.07, 0.02, 0.05], "other_optical_frequencies_cm-1": [104, 113, 124, 129, 132, 136, 144, 151, 154, 163, 165, 176, 189, 203, 204, 214, 221, 232, 233, 238, 241, 253, 268, 270, 271, 276, 303, 307, 308, 322, 348, 378, 382, 420, 428, 438, 463, 471, 478, 499, 508, 533, 535, 553, 564, 600, 605, 607, 609, 624, 678, 774, 781, 781, 913, 915, 961, 1200, 1238, 1277, 1278, 1328, 1346], "highest_polar_longitudinal_frequency_cm-1": 1367}, "structure": {"cell": {"a": 12.369, "b": 7.299, "c": 9.73, "beta": 107.62}, "sites": [["Na", "8f", 0.1213, 0.2422, 0.0152], ["Na", "8f", 0.2215, 0.4448, 0.2849], ["Li", "4e", 0, 0.2782, 0.25], ["Li", "8f", 0.0455, 0.0312, 0.6397], ["Li", "8f", 0.0928, 0.3898, 0.5116], ["B", "4e", 0, 0.6049, 0.25], ["B", "8f", 0.1676, 0.0845, 0.4039], ["O", "4e", 0, 0.7929, 0.25], ["O", "8f", 0.0275, 0.4943, 0.6448], ["O", "8f", 0.0879, 0.1205, 0.4763], ["O", "8f", 0.1456, 0.1463, 0.2631], ["O", "8f", 0.2365, 0.4855, 0.0291]], "relaxed_in": "r²SCAN", "starting_structure": "a measured one from the Crystallography Open Database"}, "ground_state": {"method": "r²SCAN", "program": "dft", "energy_above_hull_meV_per_atom": 0, "magnetic_order": "none"}, "notes_on_the_results": {"notes": ["Of the 5.71 that the ions add to the mean permittivity, 1.15 comes from the vibration at 78 cm⁻¹ (kinetic energy 48% O, 35% Na and 16% Li). The polar vibrations' mean frequency, weighted by what each adds and taken over inverse squares, is 129 cm⁻¹.", "The lowest optical vibration's kinetic energy is 48% O, 35% Na and 16% Li, and the highest one's 70% B and 30% O.", "The structure's symmetry forbids piezoelectricity."]}, "run_times": {"this_property": ["r²SCAN DFPT Γ-point phonons, permittivity and Born charges with their ground state (42 atoms, 24 k-points): 31 min on 16 vCPUs (AMD EPYC)."]}}